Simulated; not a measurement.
{"formula": "Tl2Y2TiS6", "space_group": "C2/m", "property": "effective masses", "method": {"name": "r²SCAN+rVV10 without spin–orbit coupling or phonons, as the bare bands' conductivity masses, averaged over each edge's carriers at 300 K", "program": "The DFT code and BoltzTraP2 26.3.1", "known_error": "In our tests against HSE06 with spin–orbit coupling, r²SCAN's mean masses were 8% off for the electrons of 12 semiconductors and 13% off for the holes of nine, which were mostly too light."}, "notes": ["A carrier's mass is the harmonic mean over directions.", "The distance to the next band is the least at one k-point, among the states within 0.1 eV of the edge.", "Spin–orbit coupling on its heavy atoms can change the masses markedly.", "Coordinates of k are in the reciprocal axes of the conventional cell.", "The remaining notes are on the crystal's structure and ground state.", "Without spin–orbit coupling, a narrow gap in r²SCAN+rVV10 of a compound of Sb, Te, Hg or Tl can be too wide as well as too narrow."], "values": {"electron_mass_mₑ": 2.4, "electron_masses_by_direction_mₑ": {"along b": 1.9, "at 6° from c": 2.3, "at 6° from the normal to the bc plane": 3.2}, "electron_density_of_states_mass_mₑ": 5.8, "effective_density_of_conduction_states_at_300_K_per_cm3": 3.5e+20, "conduction_bottom_at": "zone-boundary point k = (0, 1, 0)", "distance_to_the_next_conduction_band_eV": 0.02, "hole_mass_mₑ": 0.45, "hole_masses_by_direction_mₑ": {"at 2° from the normal to the ab plane": 0.22, "along b": 0.71, "at 2° from a": 1.4}, "hole_density_of_states_mass_mₑ": 0.58, "effective_density_of_valence_states_at_300_K_per_cm3": 1.1e+19, "valence_top_at": "zone-boundary point k = (0, 0, 0.5)", "distance_to_the_next_valence_band_eV": 0.67}, "structure": {"cell": {"a": 6.646, "b": 11.444, "c": 7.747, "beta": 107.27}, "sites": [["Tl", "4g", 0, 0.1718, 0], ["Y", "4h", 0, 0.333, 0.5], ["Ti", "2c", 0, 0, 0.5], ["S", "4i", 0.2358, 0, 0.3049], ["S", "8j", 0.2206, 0.152, 0.6935]], "relaxed_in": "r²SCAN+rVV10", "starting_structure": "a calculated one from the Alexandria database"}, "ground_state": {"method": "r²SCAN+rVV10", "program": "dft", "energy_above_hull_meV_per_atom": 47, "magnetic_order": "none"}, "run_times": {"this_property": ["r²SCAN+rVV10 single point with band energies, 6 runs (11 atoms, 32 k-points): from 7 s (bands at 63 k-points) to 19 s (bands at 320 k-points) on 16 vCPUs (Intel Xeon), summing to 70 s.", "BoltzTraP2, band interpolation and Boltzmann transport (11 atoms, 4 bands, 771 irreducible k-points): 25 s on 4 vCPUs (Intel Xeon).", "Together these used 20 vCPU-minutes."]}}